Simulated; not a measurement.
{"material": "amorphous SiO₂/largely crystalline HfO₂ with an oxide layer of Ti", "family": "dipole layers between amorphous silica and largely crystalline hafnia", "design": {"dopant": "Ti", "codopant": null, "share": 50}, "added_cations_1e14_per_cm2": {"Ti": 7.26}, "method": "Learned potentials made this structure. NEP89 quenched the two films, and PET-MAD relaxed them, and then, with every mass set to 25 u, melted the middle of the stack at 5000 K, held it at 3200 K for 4.5 ps, cooled it to 1400 K in 9 ps and then to 100 K, and relaxed it. r²SCAN at 500 eV (PAW, Γ point, dipole correction) then relaxed it for up to 12 steps, towards 0.12 eV/Å. Atoms tagged 0 stayed where the potentials put them, and those tagged 2 moved as one body. The undoped stacks' and crystalline oxides' values were calculated beforehand in the DFT code, with the same PAW files. A threshold shift is the vacuum step of a blank, which is the same stack with a layer of HfO₂, less this stack's.", "check_against_measurements": "This method missed its check: for six elements, differences between mean shifts were 0.32 V off, where 0.25 was allowed and predicting no change gives 0.44. That supports a large change's direction, and not its size. The other quantities are unchecked. Measured with Ti alone, in other stacks: about +0.25 V for 1 nm of its oxide (Maeng et al., Applied Physics Letters 96, 082905, 2010).", "limits": "There is no silicon channel, gate metal or fixed charge, and the layer was put at the interface by hand. The potentials have no explicit long-range electrostatics. PET-MAD's energies favour large dipoles more than r²SCAN's do, so it probably exaggerates differences between layers. The slab's free faces can set its gap. The melt's height is fixed by an assumed volume for each oxide, which the added thickness mostly repeats.", "note": "This is one small glass. Its step scatters from glass to glass by 0.6 to 1.2 V, depending on the layer, so only the mean of many is a prediction. A state's shares are as the DFT code divides it among the atoms, and another division would give other shares.", "zero_of_the_shifts": "The blank only adds HfO₂ to HfO₂, which should shift nothing, yet its vacuum step lies 0.26 ± 0.05 V from that of the stack with no layer, for an unknown cause. So the zero of these shifts is unsure by about that much, and those from the blank were mostly more negative than the measured ones. This layer's mean shift is negative from the blank and positive from the stack with no layer, so the calculation doesn't show which way it moves a threshold.", "threshold_shift_of_all_cells_V": {"mean": -0.029, "standard_error": 0.062, "cells": 127, "mean_from_the_stack_with_no_layer": 0.234}, "r2SCAN": {"vacuum_step_hafnia_less_silica_eV": 0.279, "slab_gap_eV": 1.493, "highest_filled_state_shares": {"O": 0.95, "Si": 0.0, "Hf": 0.05, "Ti": 0.0}, "lowest_empty_state_shares": {"O": 0.2, "Si": 0.01, "Hf": 0.01, "Ti": 0.78}, "threshold_shift_V": -2.282, "largest_force_left_eV_per_angstrom": 0.093, "dopants": {"Ti": {"effective_coordination_number": 4.34, "oxygen_bond_angstrom": 1.874, "share_of_its_oxygens_on_Si": 0.29, "share_of_its_oxygens_on_Hf": 0.74}}, "Si_O_Si_bridges": 42, "oxygens_on_one_Si": 12, "O_O_bonds": 0}, "structure_from_the_learned_potentials": {"cell_angstrom": [10.5, 10.5, 30.0], "elements": "O O Si O Si Si Si O O O O Si O O O O O O O Si O Si O Si O Si Si O O Si O Si O O O O O Si O O Si O Si Si O O Si O O O O Si Si O O O Si O Si O O O O O O O O Si O Si Si O Hf O O Hf O Hf O O Hf O Hf O O O O O Hf Hf O O Hf O O O O Hf O O Hf O O O O O O O Hf Hf O O O O Hf O Hf O Hf Hf O O Hf Hf Hf O O Hf O O Hf O Hf O O O O Hf O Hf O O O O O Ti O O O O O Ti Ti O O O O O Ti O O Ti Ti O O O Ti Ti", "tags": "011100011011011010010101011011011011110001000101111110110001100010011101221111111222212112211211212112111122122121222221122211212222211122112121111111111111111111111111", "positions_angstrom": [[1.367, 3.552, 9.415], [1.524, 2.831, 11.923], [6.856, 4.889, 9.955], [4.639, 3.832, 12.819], [2.68, 0.043, 7.62], [1.785, 3.06, 7.919], [7.221, 2.867, 6.304], [2.377, 8.27, 13.37], [7.416, 8.192, 11.56], [1.906, 1.447, 7.852], [6.871, 0.216, 11.911], [3.723, 7.848, 12.606], [5.672, 4.278, 9.007], [9.948, 2.092, 15.748], [5.063, 8.212, 13.473], [3.459, 10.0, 8.966], [4.255, 8.754, 18.669], [0.466, 3.497, 6.994], [2.461, 7.602, 8.946], [4.512, 2.364, 13.484], [6.526, 1.433, 5.903], [1.556, 7.319, 14.445], [8.234, 2.994, 7.656], [7.698, 9.688, 10.972], [9.153, 5.465, 6.926], [4.435, 5.007, 11.767], [8.787, 0.922, 15.686], [6.089, 9.77, 7.137], [9.228, 10.125, 11.299], [6.986, 0.631, 13.478], [8.081, 5.749, 9.244], [0.205, 9.493, 11.244], [3.329, 4.494, 10.709], [5.876, 3.805, 6.517], [3.773, 2.352, 14.918], [0.145, 7.979, 11.843], [5.84, 5.651, 11.096], [1.766, 4.065, 10.859], [10.291, 7.312, 8.239], [7.688, 7.738, 7.714], [4.943, 3.433, 7.827], [9.406, 3.448, 13.006], [8.811, 6.591, 8.047], [9.366, 3.856, 6.774], [3.839, 0.305, 6.472], [3.796, 8.446, 11.11], [5.399, 0.698, 6.869], [0.837, 5.363, 11.164], [8.975, 5.962, 12.122], [7.679, 7.235, 14.431], [10.275, 4.768, 19.059], [0.08, 6.399, 12.153], [8.32, 4.414, 12.402], [5.242, 8.067, 8.926], [7.672, 3.911, 10.989], [3.786, 6.243, 12.544], [3.756, 8.474, 9.498], [8.5, 3.417, 5.384], [6.584, 8.789, 8.304], [6.442, 10.021, 14.497], [0.754, 6.193, 13.585], [1.533, 9.385, 7.323], [3.312, 3.668, 7.617], [7.314, 9.8, 9.353], [2.721, 6.676, 15.357], [0.505, 9.265, 9.716], [5.182, 1.82, 8.059], [2.002, 1.323, 12.488], [6.054, 1.931, 13.6], [5.137, 9.168, 14.893], [1.046, 8.33, 8.502], [1.333, 0.049, 11.745], [8.416, 9.71, 23.081], [4.918, 0.646, 24.609], [9.685, 7.554, 18.487], [0.377, 3.759, 17.067], [1.187, 1.787, 20.494], [3.082, 8.298, 20.402], [8.52, 9.61, 20.89], [4.66, 9.508, 20.967], [10.08, 3.1, 20.397], [10.164, 5.578, 22.8], [1.412, 4.459, 23.086], [3.166, 0.322, 22.797], [3.165, 5.57, 22.791], [8.81, 6.911, 20.799], [10.166, 0.327, 22.789], [4.988, 1.662, 20.722], [0.156, 8.824, 17.108], [6.666, 7.046, 24.182], [1.414, 0.644, 24.61], [1.454, 9.416, 20.86], [5.039, 0.103, 19.292], [1.412, 3.086, 24.56], [4.708, 1.31, 17.229], [6.333, 6.374, 19.553], [4.911, 3.088, 24.564], [10.17, 8.311, 20.414], [3.164, 3.044, 22.604], [5.478, 8.201, 16.1], [6.709, 2.789, 20.495], [8.413, 5.898, 24.616], [1.956, 2.259, 17.122], [1.766, 5.227, 17.624], [3.263, 3.933, 19.227], [1.406, 4.208, 20.984], [10.165, 8.301, 22.603], [6.665, 8.299, 22.599], [5.942, 7.749, 17.985], [10.166, 7.048, 24.188], [4.916, 5.896, 24.605], [10.086, 10.078, 18.907], [10.166, 3.051, 22.602], [8.546, 1.685, 20.519], [3.166, 7.043, 24.178], [3.166, 8.296, 22.594], [10.167, 1.794, 24.183], [6.667, 0.327, 22.792], [6.666, 1.792, 24.187], [3.127, 2.51, 20.579], [6.743, 1.33, 18.955], [8.417, 0.645, 24.61], [1.415, 9.71, 23.081], [3.166, 1.793, 24.188], [1.206, 0.937, 18.575], [5.116, 4.242, 20.999], [8.415, 8.34, 24.555], [7.569, 5.374, 15.7], [4.915, 8.338, 24.553], [8.418, 3.086, 24.557], [4.915, 4.455, 23.085], [6.666, 5.574, 22.793], [8.416, 4.462, 23.087], [9.208, 4.65, 16.336], [0.466, 8.056, 15.33], [1.885, 7.858, 18.013], [1.418, 8.338, 24.554], [4.917, 9.709, 23.081], [9.232, 10.043, 16.329], [8.466, 5.95, 19.229], [1.418, 5.897, 24.611], [8.484, 0.896, 14.054], [6.66, 3.048, 22.606], [1.623, 10.267, 16.971], [3.488, 6.325, 19.98], [0.208, 2.773, 14.199], [8.292, 4.244, 20.737], [6.23, 3.768, 18.712], [6.861, 9.412, 18.76], [3.851, 10.099, 15.164], [3.112, 0.824, 19.273], [8.294, 0.096, 19.441], [6.2, 2.498, 17.227], [1.192, 6.898, 20.491], [7.523, 1.538, 16.472], [6.293, 3.915, 16.093], [10.2, 2.342, 18.437], [1.378, 1.339, 13.972], [2.867, 6.633, 17.152], [7.481, 6.507, 17.312], [3.625, 1.372, 12.492], [4.916, 5.151, 19.392], [3.172, 1.113, 16.137], [1.051, 3.95, 15.086], [4.568, 6.107, 17.635], [7.198, 4.981, 13.458], [1.761, 5.41, 19.638], [7.114, 6.936, 12.88]]}, "structure_after_r2SCAN": {"cell_angstrom": [10.5, 10.5, 30.0], "elements": "O O Si O Si Si Si O O O O Si O O O O O O O Si O Si O Si O Si Si O O Si O Si O O O O O Si O O Si O Si Si O O Si O O O O Si Si O O O Si O Si O O O O O O O O Si O Si Si O Hf O O Hf O Hf O O Hf O Hf O O O O O Hf Hf O O Hf O O O O Hf O O Hf O O O O O O O Hf Hf O O O O Hf O Hf O Hf Hf O O Hf Hf Hf O O Hf O O Hf O Hf O O O O Hf O Hf O O O O O Ti O O O O O Ti Ti O O O O O Ti O O Ti Ti O O O Ti Ti", "tags": "011100011011011010010101011011011011110001000101111110110001100010011101221111111222212112211211212112111122122121222221122211212222211122112121111111111111111111111111", "positions_angstrom": [[1.367, 3.552, 9.415], [1.468, 3.002, 11.936], [6.815, 4.949, 9.972], [4.601, 3.935, 12.734], [2.68, 0.043, 7.62], [1.785, 3.06, 7.919], [7.221, 2.867, 6.304], [2.355, 8.425, 13.303], [7.394, 8.34, 11.6], [1.906, 1.447, 7.852], [6.887, 0.394, 11.873], [3.728, 7.969, 12.616], [5.672, 4.278, 9.007], [9.943, 2.339, 15.764], [5.047, 8.36, 13.508], [3.459, 10.0, 8.966], [4.343, 9.099, 18.755], [0.466, 3.497, 6.994], [2.461, 7.602, 8.946], [4.458, 2.499, 13.463], [6.526, 1.433, 5.903], [1.565, 7.453, 14.388], [8.234, 2.994, 7.656], [7.687, 9.812, 10.971], [9.153, 5.465, 6.926], [4.388, 5.141, 11.729], [8.816, 1.133, 15.665], [6.089, 9.77, 7.137], [9.221, 10.264, 11.223], [6.986, 0.809, 13.449], [8.081, 5.749, 9.244], [0.186, 9.614, 11.22], [3.242, 4.685, 10.685], [5.876, 3.805, 6.517], [3.728, 2.549, 14.895], [0.078, 8.121, 11.865], [5.764, 5.755, 11.005], [1.7, 4.198, 10.834], [10.291, 7.312, 8.239], [7.688, 7.738, 7.714], [4.943, 3.433, 7.827], [9.345, 3.699, 13.104], [8.811, 6.591, 8.047], [9.366, 3.856, 6.774], [3.839, 0.305, 6.472], [3.828, 8.521, 11.101], [5.399, 0.698, 6.869], [0.735, 5.488, 11.094], [8.916, 6.128, 12.124], [7.746, 7.49, 14.485], [10.356, 5.09, 19.069], [0.024, 6.535, 12.128], [8.244, 4.61, 12.457], [5.242, 8.067, 8.926], [7.608, 4.028, 11.069], [3.806, 6.368, 12.566], [3.756, 8.474, 9.498], [8.5, 3.417, 5.384], [6.584, 8.789, 8.304], [6.47, 10.163, 14.44], [0.739, 6.327, 13.54], [1.533, 9.385, 7.323], [3.312, 3.668, 7.617], [7.314, 9.8, 9.353], [2.78, 6.761, 15.192], [0.505, 9.265, 9.716], [5.182, 1.82, 8.059], [1.93, 1.472, 12.48], [6.003, 2.071, 13.578], [5.146, 9.372, 14.902], [1.046, 8.33, 8.502], [1.298, 0.205, 11.682], [8.521, 10.123, 23.12], [5.023, 1.059, 24.647], [9.841, 7.877, 18.5], [0.435, 4.008, 17.091], [1.297, 2.18, 20.538], [3.206, 8.627, 20.506], [8.624, 9.997, 20.915], [4.775, 9.885, 21.027], [10.177, 3.472, 20.441], [10.268, 5.991, 22.839], [1.516, 4.872, 23.124], [3.271, 0.735, 22.836], [3.269, 5.983, 22.829], [8.929, 7.289, 20.821], [10.271, 0.74, 22.828], [5.099, 2.019, 20.778], [0.301, 9.079, 17.08], [6.771, 7.459, 24.221], [1.519, 1.057, 24.649], [1.581, 9.809, 20.828], [5.122, 0.448, 19.361], [1.516, 3.499, 24.598], [4.787, 1.612, 17.243], [6.421, 6.724, 19.574], [5.016, 3.501, 24.602], [10.275, 8.691, 20.435], [3.268, 3.457, 22.642], [5.507, 8.423, 16.12], [6.807, 3.148, 20.551], [8.518, 6.311, 24.655], [2.018, 2.505, 17.147], [1.849, 5.414, 17.615], [3.368, 4.275, 19.26], [1.494, 4.629, 21.009], [10.269, 8.714, 22.642], [6.77, 8.712, 22.638], [5.996, 8.089, 18.031], [10.27, 7.461, 24.226], [5.02, 6.31, 24.644], [10.169, 10.387, 18.904], [10.271, 3.464, 22.641], [8.643, 2.062, 20.537], [3.271, 7.456, 24.217], [3.27, 8.708, 22.633], [10.271, 2.207, 24.222], [6.772, 0.74, 22.83], [6.771, 2.205, 24.226], [3.249, 2.88, 20.637], [6.83, 1.674, 18.994], [8.521, 1.058, 24.648], [1.52, 10.122, 23.12], [3.27, 2.206, 24.226], [1.299, 1.231, 18.676], [5.205, 4.606, 21.038], [8.519, 8.753, 24.594], [7.64, 5.668, 15.781], [5.019, 8.751, 24.591], [8.522, 3.499, 24.596], [5.019, 4.868, 23.123], [6.771, 5.987, 22.832], [8.52, 4.874, 23.126], [9.297, 4.946, 16.33], [0.526, 8.213, 15.313], [2.047, 8.031, 17.744], [1.522, 8.751, 24.592], [5.021, 10.122, 23.12], [9.371, 10.266, 16.242], [8.582, 6.305, 19.277], [1.522, 6.31, 24.65], [8.47, 1.119, 14.038], [6.765, 3.461, 22.645], [1.752, 10.54, 17.057], [3.599, 6.663, 20.026], [0.21, 2.988, 14.219], [8.385, 4.625, 20.759], [6.285, 4.073, 18.751], [6.968, 9.747, 18.752], [3.884, 10.32, 15.177], [3.23, 1.208, 19.314], [8.382, 0.45, 19.455], [6.296, 2.754, 17.282], [1.333, 7.32, 20.411], [7.548, 1.695, 16.485], [6.408, 4.167, 16.146], [10.287, 2.637, 18.489], [1.28, 1.476, 13.945], [2.97, 6.746, 16.996], [7.565, 6.812, 17.355], [3.555, 1.506, 12.487], [5.022, 5.477, 19.417], [3.226, 1.346, 16.217], [1.112, 4.133, 15.098], [4.658, 6.399, 17.657], [7.117, 5.243, 13.479], [1.883, 5.76, 19.626], [7.085, 7.164, 12.984]]}, "run_times": ["melt and quench of 2 cells with the learned potential PET-MAD, 64 runs (168 atoms): 2,288 to 5,323 s each on 4 vCPUs (AMD EPYC, Intel Xeon).", "r²SCAN relaxation, 128 runs (168 atoms): 71 to 881 s each on 16 vCPUs (AMD EPYC, Intel Xeon).", "HSE06 single point, 4 runs (168 atoms): 429 to 846 s each on 16 vCPUs (AMD EPYC, Intel Xeon)."]}